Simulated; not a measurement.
{"formula": "Ba2OS", "space_group": "R-3m", "property": "refractive index and optical absorption", "method": {"name": "r²SCAN+rVV10 by independent particles, moved to HSE06's gap, without excitons, local fields, phonons or spin–orbit coupling", "program": "dft", "known_error": "In our tests on 54 crystals with direct gaps over 1.2 eV, it missed the refractive index measured below the gap by 3% on average, while Abbe numbers were about a quarter too high, and absorption near the edge was often only half the measured."}, "notes": ["The onsets share the error of HSE06's gap. In our tests on 150 semiconductors to which it gave 1 to 4 eV, HSE06 missed the measured gap by 0.3 eV on average, and was up to about 1 eV too narrow in ionic ones.", "Coordinates of k are in the reciprocal axes of the conventional cell.", "The remaining notes are on the crystal's structure and ground state.", "The gap in r²SCAN+rVV10 is typically 20 to 30% too narrow, by our tests."], "values": {"refractive_index_at_long_wavelengths": 2.07, "electronic_permittivity": 4.29, "refractive_index_at_589_nm": 2.15, "refractive_index_at_589_nm_by_polarisation": {"across c": 2.14, "along c": 2.18}, "birefringence_at_long_wavelengths": 0.032, "birefringence_at_589_nm": 0.032, "abbe_number": 16, "onset_of_direct_absorption_at_1_per_μm_eV": 3.19, "onset_above_band_gap_eV": 0.15, "onset_of_direct_absorption_at_10_per_μm_eV": 3.65, "direct_absorption_at_589_nm_per_μm": 0, "efficiency_of_an_ideal_solar_cell_0.5_μm_thick_by_direct_absorption_percent": 2.7}, "structure": {"cell": {"a": 4.184, "c": 20.736}, "sites": [["Ba", "6c", 0, 0, 0.2614], ["O", "3a", 0, 0, 0], ["S", "3b", 0, 0, 0.5]], "relaxed_in": "r²SCAN+rVV10", "starting_structure": "a calculated one from the Open Quantum Materials Database"}, "ground_state": {"method": "r²SCAN+rVV10", "program": "dft", "energy_above_hull_meV_per_atom": 85, "magnetic_order": "none"}, "notes_on_the_results": {"notes": ["Every transition is moved up by 0.75 eV, which makes the least direct gap 3.18 eV, as in HSE06. The band gap in HSE06 is 3.04 eV, and without phonons nothing is absorbed between the two.", "The transition across r²SCAN+rVV10's least direct gap, at the zone-boundary point k = (0, 0.5, 1), is weak: its Kane energy 2|p|²/m is 0.80 eV, as a mean over polarisations (1.2 across c and 0.00 along c). No transition at that point up to 3.0 eV higher has a mean Kane energy of 1 eV.", "Some polarisation reaches 1 per μm at 3.18 eV, and at 3.33 eV all of them do, a spread of 0.15 eV. By axis, it is first reached at 3.18 eV across c and 3.33 eV along c.", "Up to 10 eV, the mean ε₂, smoothed by 0.1 eV, has peaks of 1.9 at 4.6 eV and 7.6 at 7.8 eV.", "Sunlight (AM1.5G) offers 1.6 mA/cm² above the band gap of 3.04 eV, of which a film 500 nm thick on a mirror, with no reflection at its front, absorbs 1.1 by direct transitions. With only the radiative loss of a perfect absorber with that gap, a film's efficiency would be 2.7%."]}, "run_times": {"this_property": ["HSE06 single point with band energies (4 atoms, 108 k-points, bands at 2 k-points): 9 s on 16 vCPUs (Intel Xeon).", "r²SCAN+rVV10 single point with independent-particle optics (4 atoms, 196 k-points, 46 bands, k·p interpolation between the k-points): 18 s on 4 vCPUs (Intel Xeon).", "r²SCAN+rVV10 single point with independent-particle optics (4 atoms, 196 k-points, 1 k-point for the optics, 18 empty bands): 11 s on 4 vCPUs (Intel Xeon).", "Together these used 4.3 vCPU-minutes."]}}